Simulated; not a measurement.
{"formula": "K2PtH4", "space_group": "P4_2/mnm", "property": "quasiparticle band gap", "method": {"name": "G₀W₀ from r²SCAN, without phonons or spin–orbit coupling, but for the values that name the coupling", "program": "dft", "known_error": "In our tests on nine compounds of Fe, Co, Ni, Ru or Pt without moments, whose gaps are under 3 eV, G₀W₀ from r²SCAN missed the measured gap by 0.25 eV on average, and was usually too wide."}, "notes": ["For the gap with spin–orbit coupling, each band edge is moved as the coupling moves it in r²SCAN.", "Excitons absorb light below this gap: by some tens of meV in a covalent semiconductor, by up to several tenths of an eV in an oxide, and by 1 to 4 eV where molecular ions or separate groups, such as NO₂⁻ or VO₄³⁻, hold them.", "The DFT code gives the quasiparticle levels, and our own scripts extrapolate them in plane waves and k-points and interpolate them onto a denser mesh of k-points.", "Coordinates of k are in the reciprocal axes of the conventional cell."], "caution": "Some of these results are doubtful; see the notes after them.", "structure": {"cell": {"a": 5.583, "c": 8.107}, "sites": [["K", "4d", 0, 0.5, 0.25], ["Pt", "2a", 0, 0, 0], ["H", "4e", 0, 0, 0.2032], ["H", "4f", 0.2088, 0.2088, 0]], "relaxed_in": "r²SCAN", "starting_structure": "a calculated one from the Materials Project"}, "values": {"band_gap_eV": 5.78, "gap_type": "indirect, but nearly direct", "valence_top_at": "A", "conduction_bottom_at": "near k = (0.33, 0.33, 0)", "least_direct_gap_eV": 5.8, "least_direct_gap_at": "near k = (0.33, 0.33, 0)", "numerical_error_eV": 0.08, "quasiparticle_weight_at_valence_top": 0.78, "quasiparticle_weight_at_conduction_bottom": 0.84, "gap_between_the_same_states_in_r²SCAN_eV": 3.62, "gap_between_the_same_states_with_bare_exchange_eV": 10.8, "band_gap_with_spin_orbit_eV": 5.46, "least_direct_gap_with_spin_orbit_eV": 5.48}, "ground_state": {"method": "r²SCAN", "program": "dft", "energy_above_hull_meV_per_atom": 0, "band_gap_eV": 3.62, "band_gap_with_spin_orbit_eV": 3.3, "magnetic_order": "none"}, "notes_on_the_results": {"notes": ["Other k-points, in another valley or along a flat band, lie so near an edge in energy that whether the gap is direct is too close to tell. Taken at face value, the valence band is 0.02 eV lower at M than at A.", "On 32 k-points, with the screening and the empty bands cut off at 100 eV, G₀W₀'s gap is an unconverged 5.40 eV. Extrapolating the mesh, from 8 and 32 points, changes that by 0.00 eV. Extrapolating the basis, by runs with harder PAW files and cutoffs of up to 260 eV on a coarser mesh, and by a remainder that is fitted to higher cutoffs in small cells, changes it by +0.38 eV. An edge lies between the mesh's points, where the correction is interpolated. The numerical error is about ±0.08 eV, mostly from the basis."]}, "run_times": {"this_property": ["G₀W₀@r²SCAN quasiparticle energies with their ground state, 5 runs (14 atoms): from 6 s (2 k-points, 614 bands, 100 eV screening cutoff) to 40 s (32 k-points, 614 bands, 100 eV screening cutoff) on 4 vCPUs (AMD EPYC), summing to 85 s.", "G₀W₀@r²SCAN quasiparticle energies with their ground state (14 atoms, 2 k-points, 2,445 bands, 260 eV screening cutoff): 38 s on 16 vCPUs (Intel Xeon).", "r²SCAN single point with band energies, 2 runs (14 atoms, 36 k-points): 4 s (bands at 2 k-points) and 5 s (bands at 3 k-points) on 4 vCPUs (AMD EPYC).", "r²SCAN+SOC single point with band energies (14 atoms, 36 k-points, with a search for the band edges over many further k-points): 7 s on 16 vCPUs (Intel Xeon).", "Together these used 18 vCPU-minutes."]}}